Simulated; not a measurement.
{"formula": "La6Ag3N", "space_group": "P2_1/c", "property": "orbital make-up of the electronic states", "method": {"name": "r²SCAN, with Löwdin's projections of the states", "program": "our DFT code", "known_error": "In our tests on 61 crystals, our DFT code and VASP agreed within 0.05 eV on a centre and 1 point on a share nine times in ten, but another choice of orbitals often changes a share by 10 to 60% of itself, and typically moves a centre by 0.1 eV, or by 0.3 for an early metal's d and 0.7 for a metal's p."}, "notes": ["Our DFT code projects the states on free atoms' orbitals, made orthogonal by Löwdin's method, and our own script averages over energy, so counts and shares are approximate.", "A shell's centre is the mean energy of the middle 80% of its filled states, over all its element's atoms, and its marks are the means around their 10% and 90% points. Its count includes its share of the bonds, so a formally empty shell has one too.", "What a shell has below the lowest energy that is counted, as in the 2s bands of N, O and F, is left out, so its count can be short.", "Energies are from the Fermi level, and states are counted down to −12 eV. A shell may have gaps between its marks, so its centre is a mean and needn't be a level. Weight in a distant band can pull a mark far out, and the centre too.", "Densities of states are of both spins, and are converged to about 5%, except beside narrow peaks and in dips. Those at the Fermi level are averaged over about 0.1 eV, so beside a steep edge they take in its tail.", "The rest of the states lies in shells that aren't named, such as most elements' outer s, or in no orbital, as between the atoms. Most metals' empty p shells aren't projected on, so their neighbours' counts and shares take in part of that weight.", "The d shell of La is wide enough to take in part of the neighbours' states, so its weight in the filled states and at the Fermi level can be too high.", "The f shell of La is empty in the free atom, so its count is mixed in from other states, and its weight in the filled states and at the Fermi level depends much on the projection."], "caution": "The crystal's structure or ground state is in some doubt; see the notes after the results.", "structure": {"cell": {"a": 7.037, "b": 7.889, "c": 12.209, "beta": 119.77}, "sites": [["La", "4e", 0.1424, 0.1566, 0.4485], ["La", "4e", 0.3056, 0.7102, 0.4323], ["La", "4e", 0.4158, 0.0415, 0.2709], ["Ag", "2a", 0, 0, 0], ["Ag", "4e", 0.1762, 0.1099, 0.7493], ["N", "2d", 0.5, 0, 0.5]], "relaxed_in": "r²SCAN", "starting_structure": "a calculated one from the Alexandria database"}, "values": {"filled_shells": {"La 5d": {"electrons_per_atom": 2.1, "centre_eV": -1.44, "lower_mark_eV": -4.1, "upper_mark_eV": -0.2}, "La 4f": {"electrons_per_atom": 0.1, "centre_eV": -1.67, "lower_mark_eV": -4.6, "upper_mark_eV": -0.2}, "Ag 4d": {"electrons_per_atom": 9.7, "centre_eV": -5.26, "lower_mark_eV": -5.5, "upper_mark_eV": -5.1}, "N 2p": {"electrons_per_atom": 3.9, "centre_eV": -3.33, "lower_mark_eV": -3.7, "upper_mark_eV": -2.3}}, "states_at_the_fermi_level_per_eV_per_atom": 0.86, "mean_states_per_eV_per_atom_in_ranges_from_the_fermi_level": {"−1.5 to 0 eV": 0.77, "−0.3 to 0 eV": 0.92, "0 to 0.3 eV": 1.04, "0 to 1.5 eV": 1.26}, "shares_at_the_fermi_level_percent": {"La 5d": 75, "La 4f": 7, "Ag 4d": 2, "N 2p": 1, "the rest": 16}, "states_at_the_fermi_level_per_eV_per_atom_of_its_element": {"La 5d": 1.07, "La 4f": 0.093, "Ag 4d": 0.051, "N 2p": 0.076}}, "ground_state": {"method": "r²SCAN", "program": "our DFT code", "energy_above_hull_meV_per_atom": 76, "magnetic_order": "ferromagnetic", "kind_of_order_is_decided_in_this_method": false}, "notes_on_the_results": {"notes": ["Within 1.5 eV of the Fermi level the density of states, per eV and atom and averaged over about 0.1 eV, is highest (1.63) at the upper end of that range. Within 1.5 eV of the Fermi level it is lowest (0.23) at the lower end of that range.", "The remaining notes are on the crystal's structure and ground state.", "The magnetic order is undecided, since a rougher run with opposed spins, which are slight within the atomic spheres, ended near or below parallel spins and wasn't followed up. DFT often gives a metal weak moments that the real one lacks, so this one's may not be real."]}, "run_times": {"this_property": ["Our DFT code, r²SCAN single point with density of states (20 atoms, 100 k-points, 630-point k-mesh for the density of states, spin-polarised): 9.2 min on 16 vCPUs (Intel Xeon)."]}}